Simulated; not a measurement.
{"formula": "La4GeSeS2", "space_group": "P2/m", "property": "plasma frequency and Fermi velocity", "method": {"name": "r²SCAN+rVV10", "program": "The DFT code and BoltzTraP2 26.3.1", "known_error": "In our tests on 28 metals, its plasma frequencies missed the measured ones by 13% in the median and were mostly too high, most of all in the magnets Fe and FeSn, at 1.7 and 2.6 times the measured."}, "notes": ["BoltzTraP2 interpolated the bands from 5244 irreducible k-points. The sums over the Fermi surface are at 300 K, without spin–orbit coupling. The plasma frequency is Drude's, unscreened. All electrons are taken to have one mean free path λ, which isn't calculated. Correlations that make electrons heavier are left out."], "values": {"plasma_frequency_eV": 3.64, "rms_fermi_velocity_1e5_m_per_s": 5.98, "resistivity_times_mean_free_path_1e-16_ohm_m2": 23.0, "lowest_plasma_frequency_eV": 3.47, "highest_plasma_frequency_eV": 3.85, "resistivity_times_mean_free_path_along_best_axis_1e-16_ohm_m2": 20.8, "resistivity_times_mean_free_path_along_worst_axis_1e-16_ohm_m2": 24.8}, "structure": {"cell": {"a": 7.345, "b": 4.276, "c": 7.407, "beta": 109.57}, "sites": [["La", "2m", 0.2566, 0, 0.758], ["La", "2n", 0.2535, 0.5, 0.247], ["Ge", "1a", 0, 0, 0], ["Se", "1f", 0, 0.5, 0.5], ["S", "1e", 0.5, 0.5, 0], ["S", "1g", 0.5, 0, 0.5]], "relaxed_in": "r²SCAN+rVV10", "starting_structure": "a calculated one from the Alexandria database"}, "ground_state": {"method": "r²SCAN+rVV10", "program": "dft", "energy_above_hull_meV_per_atom": 15, "magnetic_order": "none"}, "notes_on_the_results": {"notes": ["The plasma frequency is 3.85 eV at 3° from the normal to the bc plane, 3.60 at 3° from c and 3.47 along b, with a root mean square of 3.64. On their own k-mesh, these sums have 0.39 states per eV and atom at the Fermi level.", "The resistivity times λ is 20.8 × 10⁻¹⁶ Ω m² at 8° from the normal to the bc plane, 23.7 at 8° from c and 24.8 along b, with a harmonic mean of 23.0."]}, "run_times": {"this_property": ["r²SCAN+rVV10 single point with band energies, 11 runs (8 atoms, 224 k-points): from 11 s (bands at 100 k-points) to 49 s (bands at 1,748 k-points) on 16 vCPUs, summing to 5.0 min.", "BoltzTraP2, band interpolation and Boltzmann transport, 4 runs (8 atoms): from 3 s (3 bands, 100 irreducible k-points) to 17 s (4 bands, 1,936 irreducible k-points) on 4 vCPUs (AMD EPYC), summing to 28 s.", "BoltzTraP2, band interpolation and Boltzmann transport (8 atoms, 4 bands, 5,244 irreducible k-points): 76 s on 32 vCPUs (AMD EPYC).", "Together these used 2.0 vCPU-hours."]}}